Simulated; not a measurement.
{"formula": "C12H10ClIN2", "space_group": "P-1", "property": "band gap under pressure", "method": {"name": "r²SCAN+rVV10, from cells of slightly less and more volume with the shape and atoms relaxed, at 0 K", "program": "dft", "known_error": "In our tests of r²SCAN on nine mostly stiff crystals without moments, the gap's dE/d ln V was on average 1.0 eV from the measured one and its dE/dP 7 meV per GPa, though a soft crystal's error per GPa can be many times that."}, "notes": ["Its molecules, chains or layers are only weakly bound to one another, so the modulus, and any slope per GPa, is rough.", "The slopes leave out spin–orbit coupling, which can change them.", "The remaining notes are on the crystal's structure and ground state.", "With spin–orbit coupling a gap in r²SCAN+rVV10 is usually too narrow, so it needn't be nearer the real one than the gap without."], "caution": "Some of these results are doubtful; see the notes after them.", "values": {"gap_slope_with_pressure_meV_per_GPa": 71.2, "gap_slope_with_log_volume_eV": -0.85, "least_direct_gap_slope_with_log_volume_eV": -0.91, "hydrostatic_bulk_modulus_GPa": 11.9}, "structure": {"cell": {"a": 6.307, "b": 7.085, "c": 14.034, "alpha": 76.34, "beta": 80.08, "gamma": 80.05}, "sites": [["C", "2i", 0.0155, 0.2227, 0.028], ["C", "2i", 0.105, 0.3596, 0.1536], ["C", "2i", 0.1303, 0.4437, 0.7016], ["C", "2i", 0.1475, 0.1666, 0.6261], ["C", "2i", 0.162, 0.3046, 0.0638], ["C", "2i", 0.1792, 0.3618, 0.6141], ["C", "2i", 0.1852, 0.806, 0.916], ["C", "2i", 0.1917, 0.0757, 0.5466], ["C", "2i", 0.2354, 0.7523, 0.8257], ["C", "2i", 0.2533, 0.467, 0.52], ["C", "2i", 0.2666, 0.1826, 0.4541], ["C", "2i", 0.298, 0.3779, 0.4396], ["H", "2i", 0.0583, 0.1816, 0.9568], ["H", "2i", 0.0703, 0.3461, 0.7699], ["H", "2i", 0.0847, 0.0876, 0.6987], ["H", "2i", 0.1694, 0.9239, 0.5566], ["H", "2i", 0.2089, 0.428, 0.1853], ["H", "2i", 0.2747, 0.6193, 0.5094], ["H", "2i", 0.32, 0.3263, 0.0215], ["H", "2i", 0.3036, 0.87, 0.9414], ["H", "2i", 0.3546, 0.4596, 0.3665], ["H", "2i", 0.3851, 0.7716, 0.7761], ["N", "2i", 0.0914, 0.6695, 0.7937], ["N", "2i", 0.1524, 0.6217, 0.7004], ["I", "2i", 0.4208, 0.7691, 0.1669], ["Cl", "2i", 0.3181, 0.0667, 0.3549]], "relaxed_in": "r²SCAN+rVV10", "starting_structure": "a measured one from the Crystallography Open Database"}, "ground_state": {"method": "r²SCAN+rVV10", "program": "dft", "energy_above_hull_meV_per_atom": 322, "band_gap_eV": 1.85, "band_gap_with_spin_orbit_eV": 1.64, "magnetic_order": "none"}, "notes_on_the_results": {"notes": ["With 2% less and more volume (steps of 0.02 in ln V), and the shape and atoms relaxed, the pressure changes by +0.25 and −0.22 GPa, which is a bulk modulus of 11.9 GPa. Each 1% of volume changes a by 0.42%, b by 0.33% and c by 0.21%, and the angles too.", "The r²SCAN+rVV10 gap changes by +16 meV when squeezed and by −18 meV when stretched, so dE/d ln V is −0.85 eV and dE/dP is 71.2 meV per GPa.", "The least direct gap changes by +17 meV when squeezed and by −19 meV when stretched, so its dE/d ln V is −0.91 eV and its dE/dP is 76.3 meV per GPa.", "A slope of under 1 eV in the volume is within the method's error, so even its sign is unsure.", "The remaining notes are on the crystal's structure and ground state.", "Its volume ends 6% smaller than in the measured structure from which it began. The calculation leaves out thermal and zero-point expansion.", "In our tests on crystals of molecules, so narrow a gap in r²SCAN+rVV10 was typically 25 to 40% narrower than HSE06's, which may itself be too narrow."]}, "run_times": {"this_property": ["r²SCAN+rVV10 relaxation in a fixed cell, 11 runs (52 atoms, 80 k-points): from 35 s (1 step) to 4.1 min (10 steps) on 16 vCPUs (Intel Xeon), summing to 22 min.", "r²SCAN+rVV10 single point with band energies, 3 runs (52 atoms, 18 k-points): from 13 s (bands at 36 k-points) to 19 s (bands at 60 k-points) on 16 vCPUs (Intel Xeon), summing to 46 s.", "Together these used 6.2 vCPU-hours."]}}